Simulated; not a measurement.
{"fragment": "Pt(CH2CHCH2)2", "formula": "PtC6H10", "covered_by": "CH2CHCH2*, 6 in the cell, or 3.8 a nm²", "face": "PtSi(011)", "about": "Part of a network of reactions for the thermal atomic layer deposition of PtSi on itself. The slab was cut from the crystal at rev-vdW-DF2's lattice (a = 5.657, b = 3.626, c = 5.967 Å), and is 8.2 Å thick, with its lowest 50% of atoms held and Si outermost. In rev-vdW-DF2 it had the lowest surface energy of 37 endings of 9 low-index faces that aren't polar, each in its smallest cell, at chemical potentials midway between those of the film's equilibria with its two neighbouring solids. In rev-vdW-DF2's tests of this slab with Cl, CO and an adatom, a finer k-mesh than the energies' moved an energy of adsorption by up to 0.02 eV (1.4%), and more held layers by 0.11 eV (9.7%), where the percentages are of those energies' mean size.", "method": "Plane-wave PAW DFT in our DFT code. rev-vdW-DF2 made the structures and vibrations, from starts that learned potentials proposed, and r²SCAN+rVV10, optB88-vdW and RPBE are single points on those structures. optB88-vdW is close kin to rev-vdW-DF2, so their agreement shows little. RPBE has no dispersion, so it binds large fragments too weakly, to the slab and to each other. A star marks what is adsorbed. Energies are electronic, with no zero-point energy unless they say so. PET-MAD ran with D3 dispersion. The slab is Pt48Si48, with its lowest 48 atoms held, in a cell of 1.58 nm² by 27.5 Å, with a dipole correction. Its k-mesh is 2×2 shifted for structures and 2×2 shifted for energies, which are extrapolated from a Gaussian smearing of 0.2 eV. Each energy had a search for lower electronic states. rev-vdW-DF2's also tested for a magnet, and the other methods have spin only where it found one. In a bond or a structure the slab's atoms are marked (s) and the layer's (l), and z is from the slab's highest atom under the layer alone. Atoms count as bonded within 1.22 times the sum of their covalent radii plus 0.1 Å, and hollows of different stacking aren't told apart. Wavenumbers are with the slab held still, so by the reduced mass the stretch of a bond to one of its atoms is too low, by up to about half where that atom is much the lighter. The layer is held still too, so the stretch of a heavy atom's bond to one of its light atoms can be several times too low. The layer's copies are spectators, and whatever the equation names is added to them. Every structure has that same count, which stay whole on the slab but are arranged anew, and its energy is taken against the layer alone, as its own search arranged it, which needn't be the lowest way. What is added can squeeze the spectators into the rest of a small cell, which can cost more than on a wide face at this coverage. Only a metal atom that is added, bare or in a complex, may bond to spectators, and not if one of its ligands is their like. Any other bond to one counts as another species, and so as another step. Whether such a layer would form, or last at a process's temperature, isn't tested here.", "the_layer_alone_in_rev-vdW-DF2": {"copies_by_their_bonds": {"C to 1 Si": 4, "C to 1 Pt; C to 1 Si (×2)": 2}}, "known_errors": ["Against 9 binding energies of H, O and small molecules on Ru, Rh and Ir, derived from measurements, the mean absolute error was 0.33 eV (29% of the mean size) in rev-vdW-DF2, 0.49 (43%) in r²SCAN+rVV10, 0.33 (29%) in optB88-vdW and 0.29 (25%) in RPBE. In rev-vdW-DF2, all of them were too strong. RPBE's error is mostly that of NH₃ and two alkanes, which it binds too weakly or not at all. In rev-vdW-DF2, 7 differences between them of over 0.2 eV (0.61 on average) were 25% off, and 100% had the right sign. So rev-vdW-DF2 missed our pass mark (0.2 eV and 25%, with differences under 50% off and 85% right in sign). Trends between faces are barely tested. No measured case had a halogen, a precursor or a large ligand, or was on Mo or a compound.", "In all 26 whole reactions that were checked against tabulated enthalpies (of metal halides, carbonyls and RuO₄), all four methods put the way from the gaseous precursor to the film too far uphill, by a mean 1.6 to 1.9 eV a molecule (47% to 57% of the mean size). Their spread doesn't show this error, and how it's shared among the steps is unknown.", "That check is of clean faces. Among spectators only two values were checked, water's binding among O on Ru and CO's barrier to burning among O on Rh (with 0.44 of a layer, against the measured 0.5), and the mean absolute error was 0.18 eV (20% of the mean size) in rev-vdW-DF2, 0.33 (37%) in r²SCAN+rVV10, 0.18 (21%) in optB88-vdW and 0.27 (30%) in RPBE. These are too few for a pass.", "A lower arrangement may exist. A fragment that is no step's reactant has seldom had such a start.", "Of 161 random states and tops on covered faces, a search twice as long from another seed found one lower by over 0.1 eV for 29 (18%), by 1.12 eV at most, and only a higher one for 25. It found one for 1 of the 2 that had none.", "In 14 random cases with no spin in the narrower cells, VASP's r²SCAN+rVV10 gave the saddles' heights over their two ends within 0.008 eV of this program's on average (1.0% of their mean size), and 0.04 eV at worst."], "search": "The learned potential PET-MAD relaxed 56 starts, and then 32 changes to the lowest. The starts brought the free molecule down onto the layer or into a hole in it, or took its poses from the clean face, so a lower form may lie behind a barrier. Some were set aside, as two spectators came within bonding distance (2 starts); it bonded to a spectator (1 start). Another learned potential relaxed the lowest again. DFT relaxed 3 of the proposed structures.", "reaction": "Pt(CH2CHCH2)2(g) → Pt(CH2CHCH2)2*", "its_energy_eV": {"covered": {"rev-vdW-DF2": -2.36, "r²SCAN+rVV10": -2.62, "optB88-vdW": -2.79, "RPBE": -0.55, "range": "2.24 eV, 108% of their mean size (0.43 eV without RPBE)", "signs": "agree"}, "clean": {"rev-vdW-DF2": -3.88, "r²SCAN+rVV10": -4.45, "optB88-vdW": -3.94, "RPBE": -2.41}}, "rise_from_the_clean_face_eV": {"rev-vdW-DF2": 1.52, "r²SCAN+rVV10": 1.83, "optB88-vdW": 1.15, "RPBE": 1.86, "range": "0.71 eV, 45% of their mean size (0.68 eV without RPBE)", "signs": "agree"}, "in_rev-vdW-DF2": {"bonded": "Pt to 2 Pt and 1 Si; C to 1 Si (×2)", "bonded_on_the_clean_face": "Pt to 2 Pt and 1 Si; C to 1 Si (×2)", "bonds_to_the_slab_Å": {"Pt1–Si(s)": [2.42], "Pt1–Pt(s)": [2.87, 2.94], "C7–Si(s)": [1.9], "C15–Si(s)": [1.9]}, "own_bonds_Å": {"Pt1–C2": 2.19, "Pt1–C5": 2.37, "C2–C5": 1.4, "C5–C7": 1.5, "Pt1–C10": 2.17, "Pt1–C13": 2.33, "C10–C13": 1.41, "C13–C15": 1.5}, "bader_charge_e": -1.44, "bader_charges_e": {"Pt1": -0.17, "C2": -0.09, "C5": -0.06, "C7": -0.64, "C10": -0.08, "C13": -0.06, "C15": -0.63}, "work_function_eV": {"the_layer_alone": 4.15, "with_it": 4.08}, "to_the_nearest_spectators_Å": ["H14–H(l) 2.13", "H17–H(l) 2.57", "Pt1–H(l) 2.62"], "structure_Å": "Pt1 0.00 0.00 1.56; C2 -0.44 -1.41 3.18; H3 -1.19 -0.97 3.84; H4 0.53 -1.63 3.63; C5 -0.86 -2.14 2.06; H6 -0.15 -2.82 1.58; C7 -2.30 -2.47 1.80; H8 -2.49 -3.51 2.12; H9 -2.98 -1.82 2.37; C10 0.89 1.07 3.23; H11 1.55 0.37 3.74; H12 0.11 1.51 3.86; C13 1.37 1.80 2.12; H14 2.34 1.52 1.71; C15 0.98 3.22 1.84; H16 1.73 3.89 2.31; H17 0.00 3.47 2.29; Pt(s) -0.86 -1.10 -1.03; Pt(s) 0.65 1.30 -0.91; Si(s) -1.70 1.08 0.21; Si(s) -2.78 -2.34 -0.03; Si(s) 0.85 3.59 -0.02; H(l) 4.02 0.47 2.50; H(l) -2.15 4.81 1.90; H(l) 2.43 -0.88 1.98"}, "run_times": ["a search for a fragment's layers with the learned potential PET-MAD (208 atoms): 12,442 s on 16 vCPUs (AMD EPYC).", "anneals by molecular dynamics, and relaxations with a learned potential, and not DFT (144 atoms): 141 s on one shared H100.", "relaxations with a learned potential, and not DFT, 2 runs (144 to 161 atoms): 1 to 2 s each on one shared H100.", "rev-vdW-DF2 relaxation of a slab in our DFT code, 8 runs (144 to 161 atoms): 428 to 1,293 s each on 16 vCPUs (AMD EPYC, Intel Xeon).", "rev-vdW-DF2 single point on a slab in our DFT code, with a search for lower electronic states, 4 runs (144 to 161 atoms): 88 to 675 s each on 16 vCPUs (AMD EPYC, Intel Xeon).", "a search for a fragment's poses with the learned potential PET-MAD (113 atoms): 1,345 s on 16 vCPUs (AMD EPYC).", "a search for a fragment's poses among spectators with the learned potential PET-MAD (161 atoms): 3,132 s on 16 vCPUs (Intel Xeon).", "r²SCAN+rVV10 single point on a slab in our DFT code, with a search for lower electronic states, 3 runs (144 to 161 atoms): 264 to 695 s each on 16 vCPUs (AMD EPYC, Intel Xeon).", "optB88-vdW single point on a slab in our DFT code, with a search for lower electronic states, 3 runs (144 to 161 atoms): 92 to 133 s each on 16 vCPUs (AMD EPYC, Intel Xeon).", "RPBE single point on a slab in our DFT code, with a search for lower electronic states, 3 runs (144 to 161 atoms): 43 to 93 s each on 16 vCPUs (AMD EPYC, Intel Xeon).", "rev-vdW-DF2 force constants of an adsorbate by finite differences in our DFT code, 3 runs (161 atoms): 900 to 2,439 s each on 16 vCPUs (AMD EPYC, Intel Xeon).", "rev-vdW-DF2 relaxation with a molecule's height held in our DFT code, with the learned potential PET-MAD choosing the steps (161 atoms): 2,077 s on 16 vCPUs (Intel Xeon)."]}